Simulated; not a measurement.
{"formula": "HfNbCu2Sn4", "space_group": "P4mm", "property": "electric field gradients and quadrupole couplings", "method": {"name": "r²SCAN", "program": "dft", "known_error": "In our tests on 74 crystals, 83 quadrupole couplings of various elements lay typically 10% from the measured ones, and within 25% four times in five, though small ones can be far off."}, "notes": ["The gradients are for atoms at rest. Vzz is the tensor's principal value of largest size. A coupling is the size of eQVzz/h, for the isotope's tabulated quadrupole moment Q (Stone, IAEA, INDC(NDS)-0833, 2021). A site's number counts its element's sites in the structure's order.", "Spin–orbit coupling is left out, which can move the gradients at and beside Hf and Sn. In our tests it moved some heavy elements' by next to nothing, and Bi's in Bi₂Se₃ by over half.", "The remaining notes are on the crystal's structure and ground state.", "r²SCAN puts grey tin, the reference for Sn, about 0.1 eV per atom too far below white tin, the metal (against the real difference in Mehl et al., arXiv:2010.07168). So a metal's formation energy can be about 0.1 eV too high for each Sn atom, as our fit to measured intermetallics also finds, with a wide scatter. That changes its energy above the hull only where elemental Sn is a competing phase."], "caution": "Some of these results are doubtful; see the notes after them.", "values": {"sites": {"Hf": {"Vzz_1e21_V_per_m2": -6.21, "asymmetry": 0.0, "isotope": "177Hf", "quadrupole_coupling_size_MHz": 506, "highest_NQR_line_MHz": 108}, "Nb": {"Vzz_1e21_V_per_m2": -5.4, "asymmetry": 0.0, "isotope": "93Nb", "quadrupole_coupling_size_MHz": 41.8, "highest_NQR_line_MHz": 6.96}, "Cu": {"Vzz_1e21_V_per_m2": -0.37, "asymmetry": 0.43, "Vzz_axis": "at right angles to c", "isotope": "63Cu", "quadrupole_coupling_size_MHz": 1.99, "highest_NQR_line_MHz": 1.02}, "Sn1": {"Vzz_1e21_V_per_m2": 10.2, "asymmetry": 0.0}, "Sn2": {"Vzz_1e21_V_per_m2": 16.7, "asymmetry": 0.0}, "Sn3": {"Vzz_1e21_V_per_m2": -13.2, "asymmetry": 0.05}}}, "structure": {"cell": {"a": 4.086, "c": 9.198}, "sites": [["Hf", "1a", 0, 0, 0], ["Nb", "1b", 0.5, 0.5, 0.4878], ["Cu", "2c", 0.5, 0, 0.745], ["Sn", "1a", 0, 0, 0.5689], ["Sn", "1b", 0.5, 0.5, 0.9211], ["Sn", "2c", 0.5, 0, 0.2502]], "relaxed_in": "r²SCAN", "starting_structure": "a calculated one from the Open Quantum Materials Database"}, "ground_state": {"method": "r²SCAN", "program": "dft", "energy_above_hull_meV_per_atom": 56, "magnetic_order": "none"}, "notes_on_the_results": {"notes": ["By Löwdin's projections, Cu's d orbitals hold 9.74 electrons, and dxy + dx²−y² − (dxz + dyz)/2 − dz² is −0.01, with z along the axis of Vzz. These counts move charge from anions to cations, so they compare only between sites with like neighbours, and to about 0.03 electron. A positive imbalance makes Vzz more positive, but uneven p orbitals, which aren't counted, often outweigh it.", "At Hf, Nb, Sn1, Sn2 and Sn3, a coarser mesh of k-points may change the gradient by up to a quarter, or by 0.04 × 10²¹ V/m² where it is small."]}, "run_times": {"this_property": ["r²SCAN single point with electric field gradients (8 atoms, 2,700 k-points): 27 s on 16 vCPUs (AMD EPYC).", "r²SCAN single point with electric field gradients (8 atoms, 1,210 k-points): 58 s on 4 vCPUs (AMD EPYC).", "r²SCAN single point (8 atoms, 576 k-points): 42 s on 4 vCPUs (AMD EPYC).", "Together these used 14 vCPU-minutes."]}}